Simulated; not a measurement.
{"formula": "Li(N2H4)(BH4)", "space_group": "Cc", "property": "spontaneous polarisation and its reversal", "method": {"name": "r²SCAN+rVV10, by the Berry phase along a path from a relaxed non-polar structure, at 0 K", "program": "The DFT code, with our own scripts for that structure, the path, the branch and the barrier", "known_error": "The error of these figures isn't known, since our tests against measurement counted no such run."}, "notes": ["Of six far references that were found, DFT was given only the nearest two.", "References were sought only in the crystal's primitive cell. An antipolar order that needs a larger cell wasn't tried, and could lie far lower, even below the crystal.", "The search can miss a real ferroelectric, as in our tests it did NaNO₂, which reverses by turning its groups.", "The remaining notes are on the crystal's structure and ground state.", "The gap in r²SCAN+rVV10 is typically 20 to 30% too narrow, by our tests."], "caution": "Some of these results are doubtful; see the notes after them.", "values": {"spontaneous_polarisation_μC_per_cm2": null, "switching_barrier_upper_bound_meV_per_atom": null, "polar_well_depth_upper_bound_meV_per_atom": null, "ideal_switching_field_upper_bound_MV_per_cm": null}, "structure": {"cell": {"a": 11.78, "b": 6.549, "c": 9.898, "beta": 103.78}, "sites": [["Li", "4a", 0, 0.1143, 0], ["Li", "4a", 0.2526, 0.3429, 0.969], ["B", "4a", 0.0538, 0.3127, 0.8157], ["B", "4a", 0.3084, 0.3093, 0.5237], ["N", "4a", 0.1289, 0.1752, 0.1734], ["N", "4a", 0.2434, 0.176, 0.1436], ["N", "4a", 0.3874, 0.2364, 0.8869], ["N", "4a", 0.5002, 0.3013, 0.9694], ["H", "4a", 0.006, 0.2517, 0.5677], ["H", "4a", -0.0112, 0.164, 0.8014], ["H", "4a", 0.0652, 0.2732, 0.4373], ["H", "4a", 0.0697, 0.3811, 0.9339], ["H", "4a", 0.1134, 0.3209, 0.2005], ["H", "4a", 0.1299, 0.0861, 0.2583], ["H", "4a", 0.1463, 0.2599, 0.7907], ["H", "4a", 0.2587, 0.373, 0.4083], ["H", "4a", 0.2597, 0.0293, 0.1189], ["H", "4a", 0.2371, 0.2524, 0.5861], ["H", "4a", 0.3056, 0.2128, 0.231], ["H", "4a", 0.3763, 0.3039, 0.7919], ["H", "4a", 0.3657, 0.4474, 0.5914], ["H", "4a", 0.374, 0.1706, 0.5101], ["H", "4a", 0.3902, 0.0832, 0.8691], ["H", "4a", 0.5079, 0.0555, 0.2335]], "relaxed_in": "r²SCAN+rVV10", "starting_structure": "a measured one from the Crystallography Open Database"}, "ground_state": {"method": "r²SCAN+rVV10", "program": "dft", "energy_above_hull_meV_per_atom": 166, "magnetic_order": "none"}, "notes_on_the_results": {"notes": ["This run failed a check, so its figures are only in these notes, as calculated, and aren't given as values. The route that was found is so long and so high that it says little of the crystal's own polarisation.", "The polarisation came out as 47.5 μC/cm², along [−0.1 0 −1]. The polarisation is the change from the reference, a non-polar structure halfway to the reversed crystal, on the one branch that the Berry phase follows over 11 points of a path from there to the crystal, which are interpolated and not relaxed. It is the charge that this route carries, and one that moves other atoms, or turns whole molecules, can give another size or the opposite sign.", "Relaxed with its symmetry held, the reference has space group C2/c, and came out 235 meV per atom above the crystal.", "With its own axes and origin, it has a = 12.37 Å, b = 6.984 Å, c = 9.293 Å and beta = 116.45°, with Li at 4a (0, 0, 0), Li at 4c (0.25, 0.25, 0), B at 4d (0.25, 0.25, 0.5), B at 4e (0, 0.7162, 0.25), N at 8f (0.0782, 0.2554, 0.1362), N at 8f (0.2073, 0.2664, 0.1997), H at 8f (0.0439, 0.3469, 0.0411), H at 8f (0.0527, 0.1837, 0.6937), H at 8f (0.0548, 0.3073, 0.2201), H at 8f (0.0746, 0.3881, 0.8533), H at 8f (0.1573, 0.332, 0.466), H at 8f (0.185, 0.0446, 0.5085), H at 8f (0.2424, 0.136, 0.2441) and H at 8f (0.2461, 0.3672, 0.2899).", "From the reference to the crystal, the crystal's sites move along the polarisation by Li1 +0.34, Li2 +0.64, B1 −0.24, B2 +0.18, N1 +0.04, N2 +0.94, N3 −0.38, N4 −0.59, H1 −0.66, H2 +0.44, H3 −1.05, H4 −0.46, H5 −1.13, H6 +0.06, H7 −0.49, H8 −0.81, H9 −0.65, H10 −0.73, H11 +0.55, H12 +0.15, H13 −0.57, H14 +0.61, H15 −1.04 and H16 −0.40 Å, measured from the mean of the N atoms. The largest shift in any direction is 1.46 Å, of H.", "Barrier to reversal: at most 436 meV per atom, at 46% of the way from the crystal to the reference. The points between the two are interpolated and not relaxed, so the hump may be far smaller or absent on a better path, and another route could be easier. Without the hump, the barrier would be the reference's own height.", "No switching field is given, since the polarisation, as interpolated over 8 even steps, grows only slowly along part of the path, or falls there.", "The path has a gap at every point that was calculated, and the reference's is 1.30 eV.", "The search found only far references, which take a large shear, or a shift of over 1.2 Å for some atom or 0.56 Å as a root mean square. A real crystal may well not switch by so long a route.", "A path with a barrier of over 300 meV per atom doesn't show that a field could reverse the crystal.", "The remaining notes are on the crystal's structure and ground state.", "The crystal's relaxation moved far from the starting structure.", "Its volume ends 10% smaller than in the measured structure from which it began. The calculation leaves out thermal and zero-point expansion."]}, "run_times": {"this_property": ["The learned potential PET-OMat, screening of polarisation-switching paths (48 atoms, 6 paths): 4.0 min on 4 vCPUs (Intel Xeon).", "r²SCAN+rVV10 relaxation, unconverged (48 atoms, 30 k-points, 30 steps): 50 s on 16 vCPUs (Intel Xeon).", "r²SCAN+rVV10 relaxation, 5 runs (48 atoms): from 4 s (30 k-points, 2 steps) to 36 s (30 k-points, 22 steps) on 16 vCPUs (Intel Xeon), summing to 94 s.", "r²SCAN+rVV10 single point with band energies, 3 runs (48 atoms, 30 k-points): from 5 s (bands at 17 k-points) to 21 s (bands at 72 k-points) on 16 vCPUs (Intel Xeon), summing to 36 s.", "r²SCAN+rVV10 single point with Berry-phase polarisation, 11 runs (48 atoms, 100 k-points): 9 to 22 s each on 16 vCPUs, summing to 3.0 min.", "Together these used 1.9 vCPU-hours."]}}